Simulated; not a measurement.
{"formula": "Y6Zn23", "space_group": "Fm-3m", "property": "orbital make-up of the electronic states", "method": {"name": "r²SCAN, with Löwdin's projections of the states", "program": "our DFT code", "known_error": "In our tests on 61 crystals, our DFT code and VASP agreed within 0.05 eV on a centre and 1 point on a share nine times in ten, but another choice of orbitals often changes a share by 10 to 60% of itself, and typically moves a centre by 0.1 eV, or by 0.3 for an early metal's d and 0.7 for a metal's p."}, "notes": ["Our DFT code projects the states on free atoms' orbitals, made orthogonal by Löwdin's method, and our own script averages over energy, so counts and shares are approximate.", "A shell's centre is the mean energy of the middle 80% of its filled states, over all its element's atoms, and its marks are the means around their 10% and 90% points. Its count includes its share of the bonds, so a formally empty shell has one too.", "In our tests against measurement (in arXiv:1505.05245 and arXiv:2007.11150), r²SCAN put the d states of Zn and Cd 1.6 to 3.2 eV too high.", "Energies are from the Fermi level, and states are counted down to −17 eV. A shell may have gaps between its marks, so its centre is a mean and needn't be a level. Weight in a distant band can pull a mark far out, and the centre too.", "Densities of states are of both spins, and are converged to about 5%, except beside narrow peaks and in dips. Those at the Fermi level are averaged over about 0.1 eV, so beside a steep edge they take in its tail.", "The d shell of Y is wide enough to take in part of the neighbours' states, so its weight in the filled states and at the Fermi level can be too high."], "caution": "Some of these results are doubtful; see the notes after them.", "values": {"filled_shells": {"Y 4d": {"electrons_per_atom": 2.8, "centre_eV": -1.98, "lower_mark_eV": -6.2, "upper_mark_eV": -0.3}, "Zn 3d": {"electrons_per_atom": 10.0, "centre_eV": -7.66, "lower_mark_eV": -8.3, "upper_mark_eV": -7.1}}, "states_at_the_fermi_level_per_eV_per_atom": 0.31, "mean_states_per_eV_per_atom_in_ranges_from_the_fermi_level": {"−1.5 to 0 eV": 0.42, "−0.3 to 0 eV": 0.39, "0 to 0.3 eV": 0.28, "0 to 1.5 eV": 0.38}, "shares_at_the_fermi_level_percent": {"Y 4d": 51, "Zn 3d": 2, "the rest": 47}, "states_at_the_fermi_level_per_eV_per_atom_of_its_element": {"Y 4d": 0.76, "Zn 3d": 0.007}}, "structure": {"cell": {"a": 12.565}, "sites": [["Y", "24e", 0.2915, 0, 0], ["Zn", "4a", 0, 0, 0], ["Zn", "24d", 0, 0.25, 0.25], ["Zn", "32f", 0.1239, 0.1239, 0.1239], ["Zn", "32f", 0.3277, 0.3277, 0.3277]], "relaxed_in": "r²SCAN", "starting_structure": "a calculated one from the Materials Project"}, "ground_state": {"method": "r²SCAN", "program": "our DFT code", "energy_above_hull_meV_per_atom": 19, "magnetic_order": "none"}, "notes_on_the_results": {"notes": ["Within 1.5 eV of the Fermi level the density of states, per eV and atom and averaged over about 0.1 eV, is highest (0.65) at +0.85 eV. It stays above half of that from +0.63 to +1.03 eV. Within 1.5 eV of the Fermi level it is lowest (0.26) at +0.50 eV.", "The rest of the states lies in shells that aren't named, such as most elements' outer s, or in no orbital, as between the atoms. At the Fermi level it is so large that the named shells are a poor description. Most metals' empty p shells aren't projected on, so their neighbours' counts and shares take in part of that weight."]}, "run_times": {"this_property": ["Our DFT code, r²SCAN single point with density of states (29 atoms, 5×5×5 k-mesh, 9×9×9 k-mesh for the density of states): 34 s on 16 vCPUs (AMD EPYC)."]}}